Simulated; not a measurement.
{"step": "C2H2* → CHC* + H*", "face": "PtSi(011)", "about": "Part of a network of reactions for the thermal atomic layer deposition of PtSi on itself. The slab was cut from the crystal at rev-vdW-DF2's lattice (a = 5.657, b = 3.626, c = 5.967 Å), and is 8.2 Å thick, with its lowest 50% of atoms held and Si outermost. In rev-vdW-DF2 it had the lowest surface energy of 37 endings of 9 low-index faces that aren't polar, each in its smallest cell, at chemical potentials midway between those of the film's equilibria with its two neighbouring solids. In rev-vdW-DF2's tests of this slab with Cl, CO and an adatom, a finer k-mesh than the energies' moved an energy of adsorption by up to 0.02 eV (1.4%), and more held layers by 0.11 eV (9.7%), where the percentages are of those energies' mean size.", "method": "Plane-wave PAW DFT in our DFT code. rev-vdW-DF2 made the structures and vibrations, from starts that learned potentials proposed, and r²SCAN+rVV10, optB88-vdW and RPBE are single points on those structures. optB88-vdW is close kin to rev-vdW-DF2, so their agreement shows little, and RPBE has no dispersion, so it binds large fragments too weakly. A star marks what is adsorbed. Each fragment is alone in its cell on a clean face, where a film that grows is crowded and rough. Energies are electronic, with no zero-point energy unless they say so. The slab is Pt48Si48, with its lowest 48 atoms held, in a cell of 1.58 nm² by 25 Å, with a dipole correction. Its k-mesh is 2×2 shifted for structures and 2×2 shifted for energies, which are extrapolated from a Gaussian smearing of 0.2 eV. Each energy had a search for lower electronic states. rev-vdW-DF2's also tested for a magnet, and the other methods have spin only where it found one. Wavenumbers are with the slab held still, so by the reduced mass the stretch of a bond to one of its atoms is too low, by up to about half where that atom is much the lighter. Reactants and products are each at their lowest found, and apart, from runs that aren't among those timed here. Free molecules and solids were relaxed in rev-vdW-DF2 too, in cells and meshes of their own, and each method has one cutoff for them and the slab. Atoms count as bonded within 1.22 times the sum of their covalent radii plus 0.1 Å, and hollows of different stacking aren't told apart.", "search": "The learned potential PET-MAD began 18 scans and 40 guesses with the bonds half made, and refined the lowest, which it also tried at 24 other places. Another learned potential climbed from 32 copies of the lowest tops. DFT tried 3 of the lowest paths, and a lower one may exist. Moves between sites and conformers are taken to be faster than the step. One calculator jumped between all these structures, which is the likely cause of any warning on its trajectory's energy.", "known_errors": ["Against 15 barriers of small molecules on Ru, Rh, Ir and NiAl, derived from measurements (three are those of functionals that match molecular beams, one of them RPBE), the mean absolute error was 0.41 eV (46% of the mean size) in rev-vdW-DF2, 0.50 (55%) in r²SCAN+rVV10, 0.35 (39%) in optB88-vdW and 0.16 (18%) in RPBE. On average rev-vdW-DF2 put the 7 from the gas 0.56 eV (77%) too low, the 5 splittings on the surface 0.29 eV (31%) too low and the 3 recombinations 0.28 eV (22%) too high. In rev-vdW-DF2, 29 differences between them of over 0.2 eV (0.87 on average) were 58% off, and 86% had the right sign. So rev-vdW-DF2 missed our pass mark (0.2 eV and 25%, with differences under 50% off and 85% right in sign). RPBE met it. Trends between faces are barely tested. No measured case had a halogen, a precursor or a large ligand, or was on Mo or a silicide.", "A random 162 steps were searched again on PET-MAD alone, about three times as hard and from another seed. In rev-vdW-DF2 its top was over 0.1 eV lower (about 14% of a typical barrier) in 24, and that much higher in 11. Only 10 of the lower ones were converged saddles that lead to the products, and those were at most 0.5 eV lower.", "As a test of the program alone, VASP made r²SCAN+rVV10 single points on the same structures for 1099 steps of smaller fragments without spin. Its barriers differed from our DFT code's by a mean 0.004 eV (0.6% of their mean size), and by at most 0.03."], "outcome": "The top is a saddle that was converged on DFT's forces, with a negative curvature along its mode. DFT relaxations from its two sides gave the structures before and after it. Those could stop at 0.05 eV/Å, so either may be a shelf and no true minimum.", "top_above_the_reactants_eV": {"rev-vdW-DF2": 2.21, "r²SCAN+rVV10": 2.38, "optB88-vdW": 2.21, "RPBE": 2.15, "range": "0.23 eV, 10% of their mean size (0.17 eV without RPBE)"}, "top_above_the_free_molecule_eV": {"rev-vdW-DF2": -0.07, "r²SCAN+rVV10": -0.22, "optB88-vdW": -0.04, "RPBE": 0.28, "range": "0.50 eV, 328% of their mean size (0.18 eV without RPBE)", "signs": "differ, but only by RPBE's"}, "reaction_energy_eV": {"rev-vdW-DF2": 0.66, "r²SCAN+rVV10": 0.61, "optB88-vdW": 0.59, "RPBE": 0.55, "range": "0.11 eV, 18% of their mean size (0.07 eV without RPBE)", "signs": "agree"}, "rates": {"about": "By transition-state theory, at kT/h over the highest in free energy of the top and the two sides, with no tunnelling, diffusion or count of equivalent paths. Where two fragments meet, a constant is per site, and is to be multiplied by both coverages. The adsorbate's atoms vibrate harmonically on a rigid slab, with imaginary modes and those under 50 cm⁻¹ raised to that, which understates the entropy of what is loosely bound.", "°C": [200, 300, 400], "forward": {"rev-vdW-DF2_zero_point_change_to_the_top_eV": -0.22, "rev-vdW-DF2_prefactor_over_the_top_at_300_°C_per_s": "7.7e+13", "log10_rate_constant_per_s": {"rev-vdW-DF2": [-7.4, -3.6, -0.9], "r²SCAN+rVV10": [-9.2, -5.0, -2.1], "optB88-vdW": [-7.5, -3.6, -0.9], "RPBE": [-6.8, -3.1, -0.4], "range": [2.4, 1.9, 1.7], "range_without_RPBE": [1.8, 1.4, 1.2]}}, "backward": {"rev-vdW-DF2_zero_point_change_to_the_top_eV": -0.1, "rev-vdW-DF2_prefactor_over_the_top_at_300_°C_per_s": "4.8e+12", "log10_rate_constant_per_s": {"rev-vdW-DF2": [-2.9, -0.1, 1.8], "r²SCAN+rVV10": [-5.2, -2.0, 0.2], "optB88-vdW": [-3.6, -0.7, 1.3], "RPBE": [-3.3, -0.5, 1.5], "range": [2.3, 1.9, 1.6], "range_without_RPBE": [2.3, 1.9, 1.6]}}, "from_the_gas": {"about": "Of an ideal gas that is trapped at every collision, and then either leaves or takes this step, on 15 sites a nm².", "collisions_per_site_and_s_at_10_Pa": [16000.0, 14000.0, 13000.0], "log10_chance_per_collision": {"rev-vdW-DF2": [-0.8, -1.0, -1.2], "r²SCAN+rVV10": [-0.1, -0.2, -0.3], "optB88-vdW": [-1.1, -1.3, -1.4], "RPBE": [-4.5, -4.1, -3.8], "range": [4.4, 3.9, 3.5], "range_without_RPBE": [1.0, 1.1, 1.1]}}}, "in_rev-vdW-DF2": {"apart": {"C2H2*": "C to 1 Si (×2)", "CHC*": "C to 1 Si", "H*": "H to 1 Si"}, "along_the_path": {"before": {"eV_against_the_top_on_the_structures_mesh": -1.57, "parting_C3–H4_Å": 1.09, "bonded": "C to 1 Pt; C to 1 Si"}, "top": {"eV_against_the_top_on_the_structures_mesh": 0.0, "parting_C3–H4_Å": 1.37, "bonded": "C to 1 Si; H to 1 Si"}, "after": {"eV_against_the_top_on_the_structures_mesh": -1.56, "parting_C3–H4_Å": 3.83, "bonded": "C to 1 Si; H to 1 Si"}}, "at_the_top": {"bonds_to_the_slab_Å": {"C3–Si(s)": [1.91], "H4–Si(s)": [1.87]}, "own_bonds_Å": {"C1–H2": 1.07, "C1–C3": 1.25, "C3–H4": 1.37}, "bader_charge_e": -0.65, "bader_charges_e": {"C1": -0.28, "H2": 0.17, "C3": -0.54, "H4": 0.01}, "work_function_eV": {"clean": 5.07, "with_it": 4.71}, "largest_move_of_a_slab_atom_Å": 0.2, "wavenumbers_cm-1": "915i 55 147 284 301 452 559 645 763 1133 1827 3339", "structure_Å": "C1 0.00 0.00 2.87; H2 -0.32 -0.05 3.89; C3 0.46 0.15 1.72; H4 1.51 0.99 1.44; Si(s) 0.15 -0.50 -0.05; Si(s) 2.39 1.87 0.04"}}, "notes": ["No barrier was sought between the gas and its adsorbed state."], "run_times": ["a search for a fragment's poses with the learned potential PET-MAD (100 atoms): 190 s on 16 vCPUs (AMD EPYC).", "a search for a step's saddles with the learned potential PET-MAD (100 atoms): 1,098 s on 16 vCPUs (AMD EPYC).", "rev-vdW-DF2 search for a saddle and its ends in our DFT code, with the learned potential PET-MAD choosing the steps, 2 runs (100 atoms): 759 to 3,222 s each on 16 vCPUs (AMD EPYC, Intel Xeon).", "rev-vdW-DF2 relaxation of a slab in our DFT code (96 atoms): 43 s on 16 vCPUs (AMD EPYC).", "rev-vdW-DF2 single point on a slab in our DFT code, with a search for lower electronic states, 3 runs (96 to 100 atoms): 25 to 295 s each on 16 vCPUs (AMD EPYC).", "r²SCAN+rVV10 single point on a slab in our DFT code, with a search for lower electronic states, 2 runs (96 to 100 atoms): 137 to 249 s each on 16 vCPUs (AMD EPYC, Intel Xeon).", "optB88-vdW single point on a slab in our DFT code, with a search for lower electronic states, 2 runs (96 to 100 atoms): 42 to 76 s each on 16 vCPUs (AMD EPYC, Intel Xeon).", "RPBE single point on a slab in our DFT code, with a search for lower electronic states, 2 runs (96 to 100 atoms): 25 to 31 s each on 16 vCPUs (AMD EPYC).", "searches for saddles and their ends with a learned potential, and not DFT (100 atoms): 25 s on one shared H100.", "rev-vdW-DF2 force constants of an adsorbate by finite differences in our DFT code (100 atoms): 829 s on 16 vCPUs (Intel Xeon)."]}